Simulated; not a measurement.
{"formula": "HfNb6Mo2", "space_group": "C2/m", "property": "relaxed structure and formation energy", "method": {"name": "r²SCAN", "program": "dft", "known_error": "On alloys and other crystals with few anions or none in our tests, it missed measured formation enthalpies by 0.05 eV per atom and volumes by 1.5% on average. Its competing phases and elements may have used one too. Put on one zero, their energies agreed within 0.13 meV per atom in nine of ten, but about one magnetic run in fifty ended in another state."}, "notes": ["A learned potential took the relaxation's first steps, and DFT finished it. No distortion of lower symmetry was looked for, except any that an order of spins or orbitals brings, so the crystal may be unstable against one.", "The values with spin–orbit coupling rest on a further run, with no atom moved. All the others leave it out.", "The hull is built from a list of measured and predicted phases of these elements, in the same method. Most of those were relaxed by a learned potential and then loosely by DFT, which in a few left the potential's cell as it was.", "In our tests the cohesive energies of 22 transition metals missed by 0.4 eV per atom on average, and a compound carries its elements' errors in proportion.", "The states at the Fermi level are averaged over about 0.1 eV.", "A label such as Nb1 counts that element's sites, in the structure's order.", "The formation energy is relative to hcp Hf, bcc Nb and bcc Mo.", "Our list of phases has no other structure of this formula, so none was compared."], "structure": {"cell": {"a": 10.519, "b": 3.267, "c": 9.971, "beta": 110.57}, "sites": [["Hf", "2a", 0, 0, 0], ["Nb", "4i", 0.0072, 0, 0.3296], ["Nb", "4i", 0.324, 0, 0.1174], ["Nb", "4i", 0.3327, 0, 0.4386], ["Mo", "4i", 0.3285, 0, 0.7692]], "relaxed_in": "r²SCAN", "before_relaxation": {"source": "a calculated one from the Alexandria database", "space_group": "C2/m", "cell": {"a": 10.54, "b": 3.285, "c": 9.977, "beta": 110.25}, "sites": [["Hf", "2a", 0, 0, 0], ["Nb", "4i", 0.0058, 0, 0.3299], ["Nb", "4i", 0.3237, 0, 0.1169], ["Nb", "4i", 0.3322, 0, 0.4389], ["Mo", "4i", 0.3301, 0, 0.7702]]}}, "values": {"formation_energy_eV_per_atom": -0.054, "energy_above_hull_meV_per_atom": 13, "cohesive_energy_eV_per_atom": 6.3, "band_gap_eV": 0.0, "states_at_fermi_level_per_eV_per_atom": 1.07, "unenhanced_sommerfeld_coefficient_mJ_per_K2_per_mol_of_atoms": 2.52, "density_g_per_cm3": 9.61, "volume_Å3_per_atom": 17.82, "magnetic_order": "none", "formation_energy_with_spin_orbit_eV_per_atom": -0.055, "band_gap_with_spin_orbit_eV": 0.0, "states_at_fermi_level_with_spin_orbit_per_eV_per_atom": 1.07, "dimensions_of_bonding": 3, "is_polar": false, "nearest_neighbours_Å": {"Nb–Mo": 2.71, "Hf–Mo": 2.88}, "neighbours": {"Hf": "4 Mo at 2.88 Å, 8 Nb (4 at 3.00, 2 at 3.19 and 2 at 3.26 Å) and 2 Hf at 3.27 Å", "Nb1": "3 Mo (2 at 2.80 and 1 at 3.32 Å), 10 Nb at 2.83 to 3.45 Å and 1 Hf at 3.26 Å", "Nb2": "4 Mo (2 at 2.79, 1 at 3.43 and 1 at 3.49 Å), 7 Nb (4 at 2.83, 1 at 3.17 and 2 at 3.27 Å) and 3 Hf (2 at 3.00 and 1 at 3.19 Å)", "Nb3": "3 Mo (2 at 2.71 and 1 at 3.31 Å) and 11 Nb at 2.85 to 3.30 Å", "Mo": "10 Nb (6 at 2.71 to 2.80 and 4 at 3.31 to 3.49 Å), 2 Hf at 2.88 Å and 2 Mo at 3.27 Å"}, "lowest_mixture_of_other_formulas": [{"formula": "Nb2Mo", "space_group": "I4/mmm", "share_of_atoms": 0.667, "formation_energy_eV_per_atom": -0.1, "structure_is_from": "Alexandria"}, {"formula": "Nb", "share_of_atoms": 0.222}, {"formula": "Hf", "share_of_atoms": 0.111}], "energy_above_that_mixture_meV_per_atom": 13}, "notes_on_the_results": {"notes": ["The relaxed crystal is itself among the listed phases, one from Alexandria.", "No lower state came from starting with parallel or opposed spins."]}, "run_times": {"relaxation_and_ground_state": ["The learned potential PET-MAD, first guess at the structure, which DFT may not use (9 atoms): 9 s on 4 vCPUs (Intel Xeon).", "r²SCAN single point, 19 runs (9 atoms): from 12 s (225 k-points, light settings) to 52 s (225 k-points, spin-polarised, light settings) on 4 vCPUs, summing to 8.7 min.", "r²SCAN single point (9 atoms, 225 k-points, spin-polarised, light settings): 42 s on 16 vCPUs (Intel Xeon).", "r²SCAN relaxation (9 atoms, 240 k-points, 6 steps): 53 s on 4 vCPUs (Intel Xeon Platinum 8488C).", "r²SCAN relaxation (9 atoms, 576 k-points, 7 steps): 4 s on one H100 GPU.", "r²SCAN single point with band energies (9 atoms, 288 k-points, bands at 420 k-points): 16 s on 16 vCPUs (AMD EPYC).", "r²SCAN single point with density of states (9 atoms, 135 k-points, 1,080-point k-mesh for the density of states): 30 s on 4 vCPUs (Intel Xeon Platinum 8488C).", "r²SCAN+SOC single point with density of states (9 atoms, 135 k-points, 1,080-point k-mesh for the density of states): 33 s on 16 vCPUs (AMD EPYC).", "Together these used 65 vCPU-minutes and 4 s of an H100."]}}